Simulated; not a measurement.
{"formula": "Cr", "space_group": "Im-3m", "property": "sound speeds, the Debye temperature, and rough estimates of the thermal conductivity", "method": {"name": "Christoffel's equation for sound, starting from the crystal as relaxed in MS2", "program": "VASP 6.6.1", "run_in": "MS2", "by_quantity": ["Debye temperature, longitudinal speed of sound, transverse speed of sound: MS2, from the elastic constants"], "in_general": "The elastic constants, from strained cells in the ground state's own method, give the speeds and the Debye temperature. Cahill's model gives the conductivity of a glass, and Slack's formula a rough one for the crystal, with no scattering calculated and the anharmonicity guessed from Poisson's ratio. In our test on 51 measured crystals, with r²SCAN's elastic constants, Slack's was typically off by a factor of 2.6, either way. The ground state's own program gives the stresses. Our own scripts fit the elastic constants to them, and apply the published formulas.", "caveats": ["In our tests on magnetic metals, MS2's runs in VASP on one structure settled in states up to 0.17 eV per atom apart."]}, "values": {"longitudinal_sound_speed_of_a_polycrystal_in_km/s": 7.01, "shear_sound_speed_of_a_polycrystal_in_km/s": 4.52, "Debye_mean_of_the_sound_speeds_in_km/s": 4.95, "highest_sound_speed_in_any_direction_in_km/s": 7.46, "lowest_sound_speed_in_any_direction_in_km/s": 4.21, "acoustic_impedance_of_a_polycrystal_in_MRayl": 49.9, "Debye_temperature_from_the_elastic_constants_in_K": 641, "least_lattice_thermal_conductivity_at_300_K_by_Cahill's_model_in_W/(m_K)": 1.34, "lattice_thermal_conductivity_at_300_K_by_Slack's_formula_in_W/(m_K)": null}, "structure": {"cell": {"a": 2.895}, "sites": [["Cr", "2a", 0, 0, 0]], "relaxed_in": "MS2", "starting_structure": "a measured one from the Crystallography Open Database"}, "notes_on_the_results": {"notes": ["Sound, from the elastic constants by VASP's MS2: in a polycrystal 7.01 km/s lengthwise and 4.52 in shear, from a bulk modulus of 155 GPa, a shear modulus of 146 GPa and a density of 7.12 g/cm³. Its acoustic impedance is 49.9 MRayl.", "The three waves' speeds in km/s are 7.46, 4.21 and 4.21 along a. Over all directions they range from 4.21 to 7.46.", "Debye temperature: 641 K, from a mean speed of 4.95 km/s, which is over the single crystal's directions and weights the slowest waves most.", "Cahill's model gives 1.34 W/(m K) at 300 K for the conductivity that its lattice would have as a glass, which is roughly the least that it could have.", "In MS2 it is a metal, whose electrons carry and scatter heat, so Slack's estimate is left out."]}, "run_times": {"this_calculation": ["The learned potential PET-OMat, finite-difference Hessian to precondition DFT's relaxation, 3 runs (2 atoms): 1 s each on 4 vCPUs (AMD EPYC), summing to 3 s.", "VASP, MS2 relaxation in a fixed cell for the elastic constants, 2 runs (2 atoms, 28×28×28 k-mesh, spin-polarised, 1 step): 7.0 to 9.8 min each on 32 vCPUs (AMD EPYC).", "VASP, MS2 relaxation in a fixed cell for the elastic constants (2 atoms, 28×28×28 k-mesh, spin-polarised, 1 step): 2.6 min on 16 vCPUs (AMD EPYC).", "Together these used 9.6 vCPU-hours."]}}